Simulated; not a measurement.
{"formula": "HoCrO3", "space_group": "Pnma", "property": "Bader charges", "method": {"name": "r²SCAN+U (U = 1 eV on Cr), with Bader's analysis of the density", "program": "our DFT code", "known_error": "In our tests on ten compounds of lanthanides with 4f in the core, our DFT code's charge on the lanthanide was 0.03 to 0.08 e higher than VASP's, and no other element's differed by more."}, "notes": ["A Bader charge is not an oxidation state: in a salt it's usually smaller, and in an alloy it also counts how the atoms share the space.", "Our own script averages the atoms' charges, and gives any maximum of the density on a bond between two like atoms of a non-metal or metalloid to those atoms.", "The remaining notes are on the crystal's structure and ground state.", "Ho is calculated as trivalent, with its 4f electrons held in the core, so their moment and levels are left out. Its PAW file is pslibrary's, regenerated with an added f projector that was set by agreement with VASP.", "In our tests on oxides, the gap in r²SCAN with a U missed measured ones by 0.5 eV on average, and was about as often too wide as too narrow.", "r²SCAN+U can choose the wrong magnetic order, or give one to a crystal that really has none."], "caution": "The crystal's structure or ground state is in some doubt; see the notes after the results.", "values": {"mean_charges_e": {"Ho": 2.19, "Cr": 1.85, "O": -1.35}, "mean_basin_volumes_Å3": {"Ho": 12.4, "Cr": 7.4, "O": 11.4}}, "structure": {"cell": {"a": 5.524, "b": 7.515, "c": 5.211}, "sites": [["Ho", "4c", 0.0696, 0.25, 0.4807], ["Cr", "4a", 0, 0, 0], ["O", "4c", 0.462, 0.25, 0.6103], ["O", "8d", 0.1972, 0.556, 0.692]], "relaxed_in": "r²SCAN+U (U = 1 eV on Cr)", "starting_structure": "a calculated one from the Materials Project"}, "ground_state": {"method": "r²SCAN+U", "program": "our DFT code", "energy_above_hull_meV_per_atom": 0, "magnetic_order_without_4f_moments": "antiferromagnetic"}, "notes_on_the_results": {"notes": ["The remaining notes are on the crystal's structure and ground state.", "Learned potentials relaxed some other structures of this formula and put them higher, and DFT didn't calculate them, so one may still be lower."]}, "run_times": {"this_property": ["Our DFT code, r²SCAN+U single point with Bader charges (20 atoms, 200 k-points, spin-polarised): 47 s on 16 vCPUs (AMD EPYC)."]}}